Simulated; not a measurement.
{"formula": "CaHAsO4·2H2O", "space_group": "Cc", "property": "spin–orbit splittings at the band edges", "method": {"name": "r²SCAN with spin–orbit coupling", "program": "dft", "known_error": "In our tests on 11 semiconductors with no atom heavier than tellurium, r²SCAN's split-off energies were typically 5% under the measured ones (in Carrier and Wei, arXiv:cond-mat/0403409), while its gaps are usually too narrow, and its spin splittings have had only one test against measurement (Sakano et al., arXiv:1205.3005)."}, "notes": ["The bands, and so the gap, were made self-consistent with spin–orbit coupling, with no atom moved.", "Coordinates of k are in the reciprocal axes of the conventional cell.", "The remaining notes are on the crystal's structure and ground state.", "The gap in r²SCAN+rVV10 is typically 20 to 30% too narrow, by our tests."], "caution": "The crystal's structure or ground state is in some doubt; see the notes after the results.", "structure": {"cell": {"a": 6.506, "b": 15.32, "c": 5.922, "beta": 121.09}, "sites": [["Ca", "4a", 0, 0.1714, 0], ["H", "4a", 0.0929, 0.4337, 0.1073], ["H", "4a", 0.2487, 0.0095, 0.3468], ["H", "4a", 0.2353, 0.085, 0.5176], ["H", "4a", 0.2625, 0.4899, 0.7695], ["H", "4a", 0.2982, 0.3344, 0.9051], ["As", "4a", 0.4806, 0.1753, 0.9844], ["O", "4a", 0.0878, 0.2792, 0.3113], ["O", "4a", 0.2363, 0.374, 0.7485], ["O", "4a", 0.2505, 0.0737, 0.3628], ["O", "4a", 0.2514, 0.4466, 0.2585], ["O", "4a", 0.2633, 0.1012, 0.8289], ["O", "4a", 0.374, 0.2494, 0.109]], "relaxed_in": "r²SCAN+rVV10", "starting_structure": "a measured one from the Crystallography Open Database"}, "values": {"r²SCAN_gap_without_the_coupling_eV": 5.08, "r²SCAN_gap_with_the_coupling_eV": 5.08, "valence_top_at": "near k = (0.14, 1, −0.11)", "conduction_bottom_at": "Γ", "valence_spin_splitting_meV": 1, "conduction_spin_splitting_meV": 0, "conduction_spin_splitting_coefficient_α_eV_Å": "under 0.05"}, "ground_state": {"method": "r²SCAN+rVV10", "program": "dft", "energy_above_hull_meV_per_atom": 1, "magnetic_order": "none"}, "notes_on_the_results": {"notes": ["Without the coupling, neither edge is a threefold level that lies clear of the other bands, so no split-off energy is given.", "Spins at the valence edge: the band's two branches lie within 1 meV of each other. The edge lies 0.146 Å⁻¹ from the zone-boundary point k = (0, 1, 0), where time reversal makes them meet, and 6.6 meV higher than the band there. That is more than the splitting, so the edge has been moved by something else, and no linear coefficient describes it.", "Spins at the conduction edge: the band's two branches lie within 1 meV of each other. Near Γ they have no splitting that is linear in k, or one with a coefficient under 0.05 eV Å.", "The remaining notes are on the crystal's structure and ground state.", "Learned potentials relaxed some other structures of this formula and put them higher, and DFT didn't calculate them, so one may still be lower."]}, "run_times": {"this_property": ["r²SCAN single point (26 atoms, 40 k-points): 20 s on 4 vCPUs (AMD EPYC).", "r²SCAN single point (26 atoms, 168 k-points): 15 s on 16 vCPUs (AMD EPYC).", "r²SCAN single point with band energies, 2 runs (26 atoms, 40 k-points): 9 s (bands at 20 k-points) and 18 s (bands at 92 k-points) on 16 vCPUs (AMD EPYC).", "r²SCAN single point with band energies (26 atoms, 40 k-points, bands at 15 k-points): 25 s on 4 vCPUs (AMD EPYC).", "r²SCAN+SOC single point with band energies (26 atoms, 40 k-points, with a search for the band edges over many further k-points): 71 s on 16 vCPUs (AMD EPYC).", "Together these used 33 vCPU-minutes."]}}